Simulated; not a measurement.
{"film": "amorphous In–Ga–Zn oxide (In:Ga:Zn = 4:1:1)", "defect": "an oxygen vacancy", "method": "Plane-wave PAW DFT in VASP 6.6.1, with the potentials In_d, Ga_d_GW, Zn, O and H, at 450 eV, in a periodic amorphous cell of about 72 metal atoms, made self-consistent at the one k-point (¼, ¼, ¼). Each run begins with a rough one in PBEsol, which in a charged cell gives a BRMIX warning, as it starts from neutral atoms. Every run is a single point at a structure that r²SCAN relaxed in our DFT code, in a cell that a learned potential had quenched. A defect's structure is a minimum from a search about one site. It needn't be the lowest there, nor its charge the stable one. The cell has one defect for about 100 O, and a uniform background cancels any charge. Its O are matched to the perfect film's by the least movement, which also names any vacant site, and a distance from the defect is from the nearest of that site and its H. r²SCAN and LAK are meta-GGAs, and HSE06 is a screened hybrid. A shift is a core electron's binding energy, as XPS sees it, less its element's mean in the perfect cell. An initial-state shift has no hole, and is that of the depth of r²SCAN's 1s level, for the metals too. A shift with the hole comes from the cost in total energy of taking an electron from one atom's O 1s, In 3d, Ga 2p or Zn 2p shell and out of the cell, while the valence electrons relax, without spin, and the atoms and the other core electrons are held. That cost less the 1s level's depth is set against its mean over eight O, or two atoms of that metal, drawn at random from the perfect cell, and the difference is added to the initial-state shift. A defect's cell is aligned with the perfect one on the levels of the half of the atoms that lie furthest from the defect. The atoms described are any hydroxyl's O, the nearest metal to any H on metal and, where electrons are trapped, the nearby metal or pair of metals whose spheres gain most s electrons in r²SCAN. Beside an H, those must also match the metals that hold the electrons in our DFT code. If that leaves no O or no metal, the most changed one is added, which is that within 4 Å whose 1s level the defect moves most, up or down. In, Ga and Zn count as bonded to O within 2.65, 2.35 and 2.5 Å, and to H within 2.45, 2.2 and 2.25, and H to O within 1.3.", "film's_making": "The film is modelled by 7 cubic, periodic and stoichiometric cells of 174 atoms, with no surface and no hydrogen of their own. A learned potential cooled each from a melt, at 10 K/ps from 1,900 to 700 K, at no pressure. 1 more of this film's cells was dropped for beginning to crystallise. r²SCAN relaxed the cells to zero pressure, though a cube keeps a shear stress of about 1 GPa, and aged them: it put a vacancy (neutral, and +2) or a proton at each O, or a hydride beside each metal atom, relaxed, undid that and relaxed again, and kept any form that was over 0.04 eV lower with no O–O or metal–metal bond. A wider search can still find lower ones. A sputtered or ALD film isn't made so, and its structure may differ.", "known_errors": "An initial-state shift can have the wrong sign beside a defect: in our first 450 or so defects, r²SCAN's hole added 0.4 to 1.0 eV at a hydroxyl, and took 0.3 to 1.0 eV from a metal with trapped electrons, 0.2 ± 0.1 from a hydride's metal and 0.1 ± 0.2 from an O beside a vacancy. Beside a charged defect that was alone, with no free carriers, the shifts would be roughly 0.2 eV higher for each positive charge and lower for each negative one, which can be 100% of them, and that isn't added. The few drawn atoms leave the zero of the shifts with a hole unsure by about 0.04 eV, or 8% of a shift of 0.5 eV. In five defects' cells, a cutoff of 600 eV or four k-points moved r²SCAN's shifts by at most 0.01 eV, or 2% of their mean size. Between gases, such shifts were within about 5% of those of PySCF with all electrons, though each metal had only two or three gases. No larger cell was tried, and no second code has repeated a film.", "lab_check": "Against hydroxyls' measured O 1s shifts in eight crystalline hydroxides and oxyhydroxides, r²SCAN's were 14% (0.16 eV) off on average, mostly too small, which passes our bar of 25%. LAK's and HSE06's were 12% off. In amorphous InGaZnO₄, ZnGa₂O₄ and ZnAl₂O₄, seven separations of O 1s from a metal's line, less the same in that metal's own oxide, were 92% (0.23 eV) off in r²SCAN, which misses that bar, though the sources themselves scatter by 0.1 to 0.3 eV. The shifts of metal–metal bonds in GaSe and InSe had the right sign and were 33% too small, but are too few for a test. No shift at a vacancy or a hydride was checked.", "series": "XPS shifts: oxygen vacancies in amorphous In–Ga–Zn oxide (In:Ga:Zn = 4:1:1)", "cell": {"name": "cell 6, site 173", "atoms_with_no_defect": "In48 Ga12 Zn12 O102", "side_Å": 13.17, "film's_density_g/cm³": 6.37}, "charge": "+2", "metals_about_the_vacant_site_in_the_perfect_film": "In2Ga", "atoms_within_4_Å_of_the_defect_or_described_below,_by_their_numbers_in_this_cell,_xyz_in_Å": "the vacant site: 0.00 0.00 0.00; In 29: -0.92 -1.29 1.71; Ga 51: 0.47 -0.35 -2.55; O 114: 1.14 1.27 -2.04; In 42: 0.11 2.62 -0.88; O 97: -1.38 -2.42 -0.05; O 152: 1.57 2.37 0.64; O 100: -1.36 -0.40 -2.56; Zn 70: 2.79 0.87 0.64; O 166: 0.24 -0.08 3.03; O 96: -1.90 2.09 -1.36; O 79: 1.90 -1.42 -2.18; O 128: -2.77 -0.06 1.75; O 104: 3.04 -1.02 0.94; O 126: 0.50 -2.89 1.83; In 23: -2.23 -2.40 -2.01; O 99: -1.66 2.40 2.52", "about_this_form": ["The perfect film here is a lower form of the cell, to which the search for this defect led, though the drawn atoms are the first form's."], "atoms": [{"line": "O 1s of atom 114", "is": "the most changed O within 4 Å", "neighbours_(and_how_many_O_each_metal_has)": "Ga at 1.83 Å (4 O), In at 2.06 Å (5 O), In at 2.11 Å (5 O)", "from_the_defect_Å": 2.66, "in_the_perfect_film": "Ga at 1.85 Å (4 O), In at 2.02 Å (5 O), In at 2.09 Å (5 O)", "moved_from_there_Å": 0.12, "initial-state_shift_in_r²SCAN_eV": 0.08, "of_which_the_change_from_the_perfect_film_eV": 0.63, "shift_with_the_hole_eV": {"r²SCAN": 0.24, "LAK": 0.25, "HSE06": 0.26}}, {"line": "In 3d of atom 29", "is": "the most changed metal within 4 Å", "neighbours": "O at 2.13, 2.14, 2.14, 2.23 and 2.27 Å; nearest metal Ga at 3.02 Å", "from_the_defect_Å": 2.33, "in_the_perfect_film": "O at 2.04, 2.16, 2.19, 2.25, 2.30 and 2.54 Å; nearest metal Ga at 3.19 Å", "moved_from_there_Å": 0.3, "initial-state_shift_in_r²SCAN_eV": 0.95, "of_which_the_change_from_the_perfect_film_eV": 0.79, "shift_with_the_hole_eV": {"r²SCAN": 0.89, "LAK": 0.9, "HSE06": 0.96}}], "other_atoms_within_4_Å": {"columns": "the atom (and its neighbours), its distance from the defect in Å, its initial-state shift in r²SCAN, and the change in that from the perfect film, in eV", "rows": ["Ga 51 (4 O) 2.61 0.27 0.54", "In 42 (5 O) 2.77 0.08 0.44", "O 97 (In3) 2.78 0.31 0.32", "O 152 (InZn2) 2.92 -0.17 0.22", "O 100 (In3Ga) 2.93 0.19 0.32", "Zn 70 (4 O) 3.00 -0.15 0.04", "O 166 (InGaZn) 3.04 0.32 0.53", "O 96 (In3) 3.13 -0.30 0.21", "O 79 (InGa2) 3.22 0.06 0.00", "O 128 (In3Ga) 3.28 0.78 0.17", "O 104 (InZn2) 3.34 -0.72 0.08", "O 126 (In2GaZn) 3.46 0.37 0.17", "In 23 (6 O) 3.84 -0.27 0.08", "O 99 (InGaZn) 3.85 0.28 -0.05"]}, "initial-state_shifts_in_r²SCAN_of_the_cell's_101_O": {"mean_change_from_the_perfect_film_of_the_11_within_4_Å_eV": 0.24, "greatest_eV": {"here": 0.78, "at_the_same_sites_in_the_perfect_film": 0.61}, "number_over_+0.8_eV": {"here": 0, "at_the_same_sites_in_the_perfect_film": 0}}, "rough_addition_to_the_shifts_beside_the_defect_if_it_were_alone,_with_no_background_or_free_carriers,_as_a_point_charge_in_the_film's_calculated_static_permittivity_eV": 0.36, "mean_seconds_for_one_hole_on_16_vCPUs,_with_the_last_two_starting_from_r²SCAN's_orbitals": {"the start in PBEsol": 266, "r²SCAN": 484, "LAK": 652, "HSE06": 2660}, "run_times": ["r²SCAN ground state, with core levels and field gradients, in VASP, 2 runs (173 to 174 atoms): 642 to 668 s each on 16 vCPUs (AMD EPYC, Intel Xeon).", "single points with a core hole in r²SCAN, then LAK, then HSE06, in VASP, 2 runs (173 atoms): 3,718 to 4,410 s each on 16 vCPUs (AMD EPYC, Intel Xeon).", "LAK ground state, with core levels and field gradients, in VASP (173 atoms): 549 s on 16 vCPUs (AMD EPYC).", "HSE06 ground state, with core levels and field gradients, in VASP (173 atoms): 4,179 s on 16 vCPUs (AMD EPYC)."]}